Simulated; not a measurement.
{"series": "O at the asymmetric 77° boundary (9 -5 -4 -3)/(-3 8 -5 -7) of Ru (hcp)", "what_changes": "the coverage", "about": "These values are gathered from the members' own records, and the series may have further members that aren't given here. A pair of members is compared in the methods that have both. The methods disagree on it if two put it in opposite orders, each by more than any stated margin, and it's otherwise too close to tell if one is within that margin. Signs are counted likewise. A percentage is null where the mean size is within the margin. Agreement between methods doesn't show that they're right.", "quantities": [{"quantity": "the added specific resistance at 300 K, in fΩ m²", "methods_and_checks": ["Plane-wave DFT, of one flat boundary in a small repeat, which r²SCAN relaxed from learned potentials' proposals. Clean, it has about 0.7 fΩ m² in r²SCAN. A resistance is from the Landauer transmission, and leaves out the perfect crystals' ballistic one. We found no usable measurement of what a known amount of an impurity adds to a boundary's resistance. On elemental metals' clean boundaries this method missed its lab check, as in earlier studies, since real polycrystals resisted up to several times as much. These energies haven't been compared with measurements."], "members": [{"member": "2.17 per nm²", "note": "The host has changed its form, which the added resistance includes. With the guests taken out again, r²SCAN relaxes it to 0.52 eV a repeat above the clean form, where it has 0.734 fΩ m² against the clean form's 0.704.", "r²SCAN": 0.076, "PBEsol": 0.073, "LAK": 0.078}, {"member": "4.35 per nm²", "r²SCAN": 0.125, "PBEsol": 0.124, "LAK": 0.124}, {"member": "8.69 per nm²", "note": "The host has changed its form, which the added resistance includes. With the guests taken out again, r²SCAN relaxes it to 2.78 eV a repeat above the clean form, where it has 0.807 fΩ m² against the clean form's 0.704. Fewer than two of the independent searches ended on a form that r²SCAN puts within 0.03 J/m² of this one, so a lower one may well exist.", "r²SCAN": 0.299, "PBEsol": 0.286, "LAK": 0.311}], "agreement": {"margin": 0.01, "all methods": {"on_each_member's_sign": {"agree": 3, "disagree": 0}, "on_each_pair's_order": {"agree": 3, "disagree": 0}}, "PBEsol against r²SCAN": {"on_each_member's_sign": {"agree": 3, "disagree": 0}, "on_each_pair's_order": {"agree": 3, "disagree": 0}, "mean_difference": -0.00567, "mean_absolute_difference_as_percent_of_the_mean_size": 3.4, "mean_absolute_difference_in_changes_between_members_as_percent_of_their_mean_size": 5.4}, "LAK against r²SCAN": {"on_each_member's_sign": {"agree": 3, "disagree": 0}, "on_each_pair's_order": {"agree": 3, "disagree": 0}, "mean_difference": 0.00433, "mean_absolute_difference_as_percent_of_the_mean_size": 3.0, "mean_absolute_difference_in_changes_between_members_as_percent_of_their_mean_size": 5.8}}}, {"quantity": "the segregation energy from the bulk, in eV for each guest, which favours the boundary if negative", "methods_and_checks": ["Plane-wave DFT, of one flat boundary in a small repeat, which r²SCAN relaxed from learned potentials' proposals. Clean, it has about 0.7 fΩ m² in r²SCAN. A resistance is from the Landauer transmission, and leaves out the perfect crystals' ballistic one. We found no usable measurement of what a known amount of an impurity adds to a boundary's resistance. On elemental metals' clean boundaries this method missed its lab check, as in earlier studies, since real polycrystals resisted up to several times as much. These energies haven't been compared with measurements."], "members": [{"member": "2.17 per nm²", "note": "The host has changed its form, which the added resistance includes. With the guests taken out again, r²SCAN relaxes it to 0.52 eV a repeat above the clean form, where it has 0.734 fΩ m² against the clean form's 0.704.", "r²SCAN": -2.58, "PBEsol": -2.67, "RPBE": -2.44}, {"member": "4.35 per nm²", "r²SCAN": -2.42, "PBEsol": -2.52, "RPBE": -2.29}, {"member": "8.69 per nm²", "note": "The host has changed its form, which the added resistance includes. With the guests taken out again, r²SCAN relaxes it to 2.78 eV a repeat above the clean form, where it has 0.807 fΩ m² against the clean form's 0.704. Fewer than two of the independent searches ended on a form that r²SCAN puts within 0.03 J/m² of this one, so a lower one may well exist.", "r²SCAN": -2.4, "PBEsol": -2.47, "RPBE": -2.35}], "agreement": {"margin": 0.1, "all methods": {"on_each_member's_sign": {"agree": 3, "disagree": 0}, "on_each_pair's_order": {"agree": 1, "disagree": 0, "too_close_to_tell": 2}}, "PBEsol against r²SCAN": {"on_each_member's_sign": {"agree": 3, "disagree": 0}, "on_each_pair's_order": {"agree": 2, "disagree": 0, "too_close_to_tell": 1}, "mean_difference": -0.0867, "mean_absolute_difference_as_percent_of_the_mean_size": 3.5, "mean_absolute_difference_in_changes_between_members_as_percent_of_their_mean_size": 16.7}, "RPBE against r²SCAN": {"on_each_member's_sign": {"agree": 3, "disagree": 0}, "on_each_pair's_order": {"agree": 1, "disagree": 0, "too_close_to_tell": 2}, "mean_difference": 0.107, "mean_absolute_difference_as_percent_of_the_mean_size": 4.3, "mean_absolute_difference_in_changes_between_members_as_percent_of_their_mean_size": 50.0}}}]}